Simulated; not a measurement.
{"formula": "C12H16O4", "space_group": "P-1", "property": "spin–orbit splittings at the band edges", "method": {"name": "r²SCAN with spin–orbit coupling", "program": "dft", "known_error": "In our tests on 11 semiconductors with no atom heavier than tellurium, r²SCAN's split-off energies were typically 5% under the measured ones (in Carrier and Wei, arXiv:cond-mat/0403409), while its gaps are usually too narrow, and its spin splittings have had only one test against measurement (Sakano et al., arXiv:1205.3005)."}, "notes": ["The bands, and so the gap, were made self-consistent with spin–orbit coupling, with no atom moved.", "The crystal has an inversion, which with time reversal keeps every level twofold, so no band's spins are split.", "Coordinates of k are in the reciprocal axes of the conventional cell.", "The remaining notes are on the crystal's structure and ground state.", "In a crystal of molecules, the gap in r²SCAN+rVV10 was typically 35 to 45% narrower than by G₀W₀ in our tests."], "values": {"r²SCAN_gap_without_the_coupling_eV": 4.09, "r²SCAN_gap_with_the_coupling_eV": 4.09, "valence_top_at": "near k = (0.33, 0.25, 0)", "conduction_bottom_at": "Γ", "valence_spin_splitting_meV": 0, "valence_spin_splitting_coefficient_α_eV_Å": 0, "conduction_spin_splitting_meV": 0, "conduction_spin_splitting_coefficient_α_eV_Å": 0}, "structure": {"cell": {"a": 6.317, "b": 6.485, "c": 7.579, "alpha": 70.6, "beta": 76.05, "gamma": 67.42}, "sites": [["C", "2i", 0.0562, 0.2714, 0.3885], ["C", "2i", 0.1012, 0.218, 0.5824], ["C", "2i", 0.2523, 0.6151, 0.7939], ["C", "2i", 0.2993, 0.2176, 0.6163], ["C", "2i", 0.3579, 0.1876, 0.8035], ["C", "2i", 0.4397, 0.3812, 0.806], ["H", "2i", 0.0386, 0.8038, 0.3052], ["H", "2i", 0.1095, 0.606, 0.9068], ["H", "2i", 0.213, 0.1724, 0.9146], ["H", "2i", 0.3235, 0.7421, 0.7986], ["H", "2i", 0.4306, 0.2436, 0.4966], ["H", "2i", 0.4204, 0.6021, 0.3093], ["H", "2i", 0.5024, 0.0246, 0.8343], ["H", "2i", 0.5101, 0.3325, 0.9379], ["O", "2i", 0.1663, 0.7014, 0.6135], ["O", "2i", 0.1942, 0.2967, 0.2467]], "relaxed_in": "r²SCAN+rVV10", "starting_structure": "a measured one from the Crystallography Open Database"}, "ground_state": {"method": "r²SCAN+rVV10", "program": "dft", "energy_above_hull_meV_per_atom": 183, "magnetic_order": "none"}, "notes_on_the_results": {"notes": ["Without the coupling, neither edge is a threefold level that lies clear of the other bands, so no split-off energy is given.", "The remaining notes are on the crystal's structure and ground state.", "Its volume ends 8% smaller than in the measured structure from which it began. The calculation leaves out thermal and zero-point expansion.", "Another structure of this formula, a measured one (COD 2022053) in space group C2/m, made of separate C₆H₈O₂ molecules, lies 50 meV per atom below the crystal."]}, "run_times": {"this_property": ["r²SCAN single point, 2 runs (32 atoms): 5 s (48 k-points) and 11 s (168 k-points) on 16 vCPUs (AMD EPYC).", "r²SCAN single point with band energies, 3 runs (32 atoms, 48 k-points): from 6 s (bands at 22 k-points) to 10 s (bands at 155 k-points) on 16 vCPUs (AMD EPYC), summing to 23 s.", "r²SCAN+SOC single point with band energies (32 atoms, 48 k-points, with a search for the band edges over many further k-points): 16 s on 16 vCPUs (AMD EPYC).", "Together these used 15 vCPU-minutes."]}}